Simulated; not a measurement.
{"formula": "Mg6AuSn2", "space_group": "Immm", "property": "Bader charges", "method": {"name": "r²SCAN, with Bader's analysis of the density", "program": "our DFT code", "known_error": "In our tests on over 100 crystals, our DFT code's and VASP's mean charges of an element differed by 0.01 e in the median, and by about 0.3 e at most, in perchlorates, where our DFT code's match a calculation with all the electrons."}, "notes": ["A Bader charge is not an oxidation state: in a salt it's usually smaller, and in an alloy it also counts how the atoms share the space.", "Our own script averages the atoms' charges, and gives any maximum of the density on a bond between two like atoms of a non-metal or metalloid to those atoms.", "Electrons between the atoms, as in an electride, count as an atom's unless the density has a maximum there.", "The values leave out spin–orbit coupling."], "values": {"mean_charges_e": {"Mg": 1.48, "Au": -3.37, "Sn": -2.77}, "mean_basin_volumes_Å3": {"Mg": 8.2, "Au": 54.8, "Sn": 58.2}}, "structure": {"cell": {"a": 4.686, "b": 6.696, "c": 14.071}, "sites": [["Mg", "4g", 0, 0.2276, 0], ["Mg", "8l", 0, 0.2592, 0.3423], ["Au", "2b", 0, 0.5, 0.5], ["Sn", "4j", 0.5, 0, 0.3332]], "relaxed_in": "r²SCAN", "starting_structure": "a calculated one from the Alexandria database"}, "ground_state": {"method": "r²SCAN", "program": "our DFT code", "energy_above_hull_meV_per_atom": 58, "magnetic_order": "none"}, "run_times": {"this_property": ["Our DFT code, r²SCAN single point with Bader charges (9 atoms, 432 k-points): 24 s on 4 vCPUs (AMD EPYC)."]}}